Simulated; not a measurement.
{"formula": "SbAs", "space_group": "R3m", "property": "the band gap in LAK, TASK, mTASK or HLE17, semilocal stand-ins for a hybrid", "method": {"name": "a meta-GGA made for gaps, starting from the crystal as relaxed in r²SCAN+rVV10", "program": "VASP 6.6.1", "settings": {"functional": "TASK"}, "run_in": "TASK", "in_general": "Each meta-GGA is self-consistent on the ground state's structure and magnetic order, without spin–orbit coupling. Against measured gaps, our mean signed errors for s–p semiconductors and for insulators over 4.5 eV were: TASK +0.1 and −0.5 eV, mTASK +0.4 and +0.5, LAK −0.2 and −2.4, HLE17 −0.3 and −1.7, and r²SCAN −0.6 and −2.5. All were low for oxides with empty d shells, and TASK averaged −0.7 in oxides and fluorides. VASP gives the levels, and our own scripts find the band edges. Any check in GPAW calls Libxc through a wrapper of our own for LAK and HLE17, and makes some of its PAW files afresh.", "caveats": ["SbAs is usually described with Sb and As sharing the one site of arsenic's structure. This is an ordered model of it, in R3m."]}, "values": {"band_gap_in_TASK_in_eV": 0, "excess_of_the_least_direct_gap_over_the_band_gap_in_TASK_in_eV": null}, "structure": {"cell": {"a": 4.056, "c": 10.891}, "sites": [["Sb", "3a", 0, 0, 0.232], ["As", "3a", 0, 0, 0.771]], "relaxed_in": "r²SCAN+rVV10", "starting_structure": "a guess, made by ordering Sb and As on the sites of arsenic's structure, in the cell of an entry of the Crystallography Open Database"}, "notes_on_the_results": {"notes": ["Band gap in TASK, by VASP, on the structure that r²SCAN+rVV10 gave: none, as the valence and conduction bands overlap, by at least 0.46 eV. The valence bands' top is at a point near k = (0.16, 0, 0.8), and the conduction bands' bottom at the zone-boundary point k = (0.5, 0, 0.5). Here k is in the reciprocal axes of the conventional cell.", "Band gap in r²SCAN+rVV10 itself, by our DFT code in the ground state: none, as the valence and conduction bands overlap, by at least 0.56 eV. The valence bands' top is at a point near k = (0.17, 0.01, 0.75), and the conduction bands' bottom at a point near k = (0.49, 0.02, 0.5)."]}, "run_times": {"this_calculation": ["VASP, TASK ground state and band-edge search (2 atoms, 432 k-points): 74 s on 16 vCPUs (AMD EPYC)."]}}